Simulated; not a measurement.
{"formula": "FeGa2Se3S", "space_group": "P1", "property": "orbital make-up of the electronic states", "method": {"name": "r²SCAN, with Löwdin's projections of the states", "program": "our DFT code", "known_error": "In our tests on 61 crystals, our DFT code and VASP agreed within 0.05 eV on a centre and 1 point on a share nine times in ten, but another choice of orbitals often changes a share by 10 to 60% of itself, and typically moves a centre by 0.1 eV, or by 0.3 for an early metal's d and 0.7 for a metal's p."}, "notes": ["Our DFT code projects the states on free atoms' orbitals, made orthogonal by Löwdin's method, and our own script averages over energy, so counts and shares are approximate.", "A shell's centre is the mean energy of the middle 80% of its filled states, over all its element's atoms, and its marks are the means around their 10% and 90% points. Its count includes its share of the bonds, so a formally empty shell has one too.", "The shares of the highest filled and the lowest empty state are means over any states that are degenerate with them. Those within 0.3 eV can differ, since a flatter band nearby can outweigh that state.", "The rest of the states lies in shells that aren't named, such as most elements' outer s, or in no orbital, as between the atoms. Most metals' empty p shells aren't projected on, so their neighbours' counts and shares take in part of that weight.", "These states are calculated without spin–orbit coupling, which would split Se 4p.", "The remaining notes are on the crystal's structure and ground state.", "r²SCAN can choose the wrong magnetic order, or give one to a crystal that really has none."], "caution": "The crystal's structure or ground state is in some doubt; see the notes after the results.", "values": {"filled_shells": {"Fe 3d": {"electrons_per_atom": 6.4, "centre_eV": -3.11, "lower_mark_eV": -4.8, "upper_mark_eV": -0.4}, "Ga 4s": {"electrons_per_atom": 1.0, "centre_eV": -7.97, "lower_mark_eV": -14.1, "upper_mark_eV": -4.8}, "Ga 4p": {"electrons_per_atom": 1.7, "centre_eV": null, "lower_mark_eV": null, "upper_mark_eV": -2.3}, "Se 4p": {"electrons_per_atom": 4.6, "centre_eV": -3.14, "lower_mark_eV": -6.0, "upper_mark_eV": -1.3}, "S 3p": {"electrons_per_atom": 4.7, "centre_eV": -3.61, "lower_mark_eV": -6.5, "upper_mark_eV": -1.6}}, "shares_within_0.3_eV_of_the_valence_band_top_percent": {"Fe 3d": 83, "Se 4p": 8, "Ga 4p": 3, "Ga 4s": 2, "S 3p": 1, "the rest": 3}, "shares_within_0.3_eV_of_the_conduction_band_bottom_percent": {"Fe 3d": 82, "Se 4p": 5, "Ga 4s": 4, "Ga 4p": 3, "S 3p": 2, "the rest": 4}, "shares_of_the_highest_filled_state_percent": {"Fe 3d": 80, "Se 4p": 11, "Ga 4p": 4, "S 3p": 1, "Ga 4s": 1, "the rest": 2}, "shares_of_the_lowest_empty_state_percent": {"Fe 3d": 78, "Ga 4s": 7, "Se 4p": 5, "Ga 4p": 3, "S 3p": 1, "the rest": 6}}, "structure": {"cell": {"a": 5.538, "b": 5.618, "c": 6.6, "alpha": 64.73, "beta": 65.36, "gamma": 89.3}, "sites": [["Fe", "1a", 0, 0, 0], ["Ga", "1a", 0.2419, 0.757, 0.5115], ["Ga", "1a", 0.4837, 0.5083, 0.0074], ["Se", "1a", 0.0977, 0.1363, 0.2717], ["Se", "1a", 0.6162, 0.61, 0.2717], ["Se", "1a", 0.8612, 0.3838, 0.7437], ["S", "1a", 0.3631, 0.8702, 0.7578]], "relaxed_in": "r²SCAN", "starting_structure": "a calculated one from the Open Quantum Materials Database"}, "ground_state": {"method": "r²SCAN", "program": "our DFT code", "energy_above_hull_meV_per_atom": 20, "magnetic_order": "antiferromagnetic"}, "notes_on_the_results": {"notes": ["Part of Ga 4p lies far down, among the s bands, which pull its lower mark down to −13.6 eV, and can pull its centre too, which comes out at −6.43 eV, so neither is given as a value.", "Energies are from the valence-band top, and states are counted down to −12 eV, or −17 for Ga 4s, Ga 4p, Se 4p and S 3p. A shell may have gaps between its marks, so its centre is a mean and needn't be a level. Weight in a distant band can pull a mark far out, and the centre too.", "The remaining notes are on the crystal's structure and ground state.", "Without a U, the gap in r²SCAN of a compound with moments on an open d shell can be several times too narrow."]}, "run_times": {"this_property": ["Our DFT code, r²SCAN single point with density of states (14 atoms, 90 k-points, 660-point k-mesh for the density of states, spin-polarised): 2.8 min on 16 vCPUs (AMD EPYC)."]}}